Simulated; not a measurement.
{"formula": "Sb2Te3", "space_group": "R-3m", "property": "the band gap in LAK, TASK, mTASK or HLE17, semilocal stand-ins for a hybrid", "method": {"name": "a meta-GGA made for gaps, starting from the crystal as relaxed in r²SCAN+rVV10", "program": "VASP 6.6.1", "settings": {"functional": "LAK"}, "run_in": "LAK", "in_general": "Each meta-GGA is self-consistent on the ground state's structure and magnetic order, without spin–orbit coupling. In our tests against measured gaps, mean errors for s–p semiconductors and wide-gap insulators were: TASK +0.1 and −0.5 eV, mTASK +0.4 and +0.5, LAK −0.2 and −2.4, HLE17 −0.3 and −1.7, and r²SCAN −0.6 and −2.5. All were low for oxides with empty d shells, and TASK averaged −0.7 in oxides and fluorides. VASP gives the levels, and our own scripts find the band edges. Any check in GPAW calls Libxc through a wrapper of our own for LAK and HLE17, and makes some of its PAW files afresh."}, "values": {"band_gap_in_LAK_in_eV": 0.23, "excess_of_the_least_direct_gap_over_the_band_gap_in_LAK_in_eV": 0.07}, "structure": {"cell": {"a": 4.284, "c": 31}, "sites": [["Sb", "6c", 0, 0, 0.3971], ["Te", "3a", 0, 0, 0], ["Te", "6c", 0, 0, 0.2148]], "relaxed_in": "r²SCAN+rVV10", "starting_structure": "a measured one from the Crystallography Open Database"}, "notes_on_the_results": {"notes": ["Band gap in LAK, by VASP, on the structure that r²SCAN+rVV10 gave: 0.23 eV, indirect, from Γ to a point near k = (0, 0.09, 1.17). At their nearest, the two edges' k-points lie 0.28 Å⁻¹ apart. The least direct gap is 0.31 eV, at Γ. Here k is in the reciprocal axes of the conventional cell.", "Band gap in r²SCAN+rVV10 itself, by our DFT code in the ground state: 0.29 eV, direct, at Γ."]}, "run_times": {"this_calculation": ["VASP, LAK ground state and band-edge search (5 atoms, 121 k-points): 2.1 min on 16 vCPUs (AMD EPYC)."]}}